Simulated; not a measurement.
{"formula": "Pd6GeBi2", "space_group": "Immm", "property": "orbital make-up of the electronic states", "method": {"name": "r²SCAN, with Löwdin's projections of the states", "program": "our DFT code", "known_error": "In our tests on 61 crystals, our DFT code and VASP agreed within 0.05 eV on a centre and 1 point on a share nine times in ten, but another choice of orbitals often changes a share by 10 to 60% of itself, and typically moves a centre by 0.1 eV, or by 0.3 for an early metal's d and 0.7 for a metal's p."}, "notes": ["Our DFT code projects the states on free atoms' orbitals, made orthogonal by Löwdin's method, and our own script averages over energy, so counts and shares are approximate.", "A shell's centre is the mean energy of the middle 80% of its filled states, over all its element's atoms, and its marks are the means around their 10% and 90% points. Its count includes its share of the bonds, so a formally empty shell has one too.", "Energies are from the Fermi level, and states are counted down to −12 eV, or −17 for Ge 4s, Ge 4p, Bi 6s and Bi 6p. A shell may have gaps between its marks, so its centre is a mean and needn't be a level. Weight in a distant band can pull a mark far out, and the centre too.", "Densities of states are of both spins, and are converged to about 5%, except beside narrow peaks and in dips. Those at the Fermi level are averaged over about 0.1 eV, so beside a steep edge they take in its tail.", "The rest of the states lies in shells that aren't named, such as most elements' outer s, or in no orbital, as between the atoms. Most metals' empty p shells aren't projected on, so their neighbours' counts and shares take in part of that weight.", "These states are calculated without spin–orbit coupling, which would split Bi 6p."], "structure": {"cell": {"a": 3.891, "b": 7.283, "c": 12.202}, "sites": [["Pd", "4g", 0, 0.2058, 0], ["Pd", "8l", 0, 0.2851, 0.3357], ["Ge", "2b", 0, 0.5, 0.5], ["Bi", "4j", 0.5, 0, 0.3498]], "relaxed_in": "r²SCAN", "starting_structure": "a calculated one from the Alexandria database"}, "values": {"filled_shells": {"Pd 4d": {"electrons_per_atom": 9.3, "centre_eV": -3.17, "lower_mark_eV": -5.0, "upper_mark_eV": -1.8}, "Ge 4s": {"electrons_per_atom": 1.4, "centre_eV": -9.63, "lower_mark_eV": -10.5, "upper_mark_eV": -2.6}, "Ge 4p": {"electrons_per_atom": 2.7, "centre_eV": -4.32, "lower_mark_eV": -5.9, "upper_mark_eV": -0.9}, "Bi 6s": {"electrons_per_atom": 1.7, "centre_eV": -11.43, "lower_mark_eV": -12.4, "upper_mark_eV": -4.6}, "Bi 6p": {"electrons_per_atom": 3.1, "centre_eV": -3.75, "lower_mark_eV": -5.6, "upper_mark_eV": -0.7}}, "states_at_the_fermi_level_per_eV_per_atom": 0.34, "mean_states_per_eV_per_atom_in_ranges_from_the_fermi_level": {"−1.5 to 0 eV": 0.42, "−0.3 to 0 eV": 0.31, "0 to 0.3 eV": 0.36, "0 to 1.5 eV": 0.45}, "shares_at_the_fermi_level_percent": {"Pd 4d": 37, "Bi 6p": 34, "Ge 4p": 10, "Bi 6s": 3, "Ge 4s": 1, "the rest": 14}, "states_at_the_fermi_level_per_eV_per_atom_of_its_element": {"Pd 4d": 0.19, "Ge 4s": 0.038, "Ge 4p": 0.32, "Bi 6s": 0.052, "Bi 6p": 0.52}}, "ground_state": {"method": "r²SCAN", "program": "our DFT code", "energy_above_hull_meV_per_atom": 90, "magnetic_order": "none"}, "notes_on_the_results": {"notes": ["Within 1.5 eV of the Fermi level the density of states, per eV and atom and averaged over about 0.1 eV, is highest (0.68) at the lower end of that range. Within 1.5 eV of the Fermi level it is lowest (0.28) at −0.25 eV."]}, "run_times": {"this_property": ["Our DFT code, r²SCAN single point with density of states (9 atoms, 10×10×10 k-mesh, 18×18×18 k-mesh for the density of states): 44 s on 16 vCPUs (AMD EPYC)."]}}